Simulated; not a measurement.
{"formula": "Rb4CaCl6", "space_group": "R-3c", "property": "effective masses", "method": {"name": "r²SCAN+rVV10 without spin–orbit coupling or phonons, as the bare bands' conductivity masses, averaged over each edge's carriers at 300 K", "program": "The DFT code and BoltzTraP2 26.3.1", "known_error": "We have no test on bands as narrow as its holes', whose masses depend strongly on the functional, and whose real carriers often hop as small polarons, while in our tests the electrons' masses of 12 semiconductors were 8% off HSE06's."}, "notes": ["A carrier's mass is the harmonic mean over directions.", "The distance to the next band is the least at one k-point, among the states within 0.1 eV of the edge.", "Spin–orbit coupling splits a degenerate valence top, and can make the holes' density-of-states mass lighter.", "The remaining notes are on the crystal's structure and ground state.", "The gap of a halide in r²SCAN+rVV10 is typically 25 to 35% too narrow, by our tests."], "values": {"electron_mass_mₑ": 0.46, "electron_masses_by_direction_mₑ": {"in the ab plane": 0.47, "along c": 0.44}, "electron_density_of_states_mass_mₑ": 0.45, "effective_density_of_conduction_states_at_300_K_per_cm3": 7.6e+18, "conduction_bottom_at": "Γ", "distance_to_the_next_conduction_band_eV": 1.04, "hole_mass_mₑ": 21, "hole_masses_by_direction_mₑ": {"in the ab plane": 19, "along c": 24}, "hole_density_of_states_mass_mₑ": 21, "effective_density_of_valence_states_at_300_K_per_cm3": 2.4e+21, "valence_top_at": "Γ", "distance_to_the_next_valence_band_eV": 0.0}, "structure": {"cell": {"a": 12.448, "c": 15.629}, "sites": [["Rb", "6a", 0, 0, 0.25], ["Rb", "18e", 0.3725, 0, 0.25], ["Ca", "6b", 0, 0, 0], ["Cl", "36f", 0.0284, 0.1908, 0.3987]], "relaxed_in": "r²SCAN+rVV10", "starting_structure": "a calculated one from the Alexandria database"}, "ground_state": {"method": "r²SCAN+rVV10", "program": "dft", "energy_above_hull_meV_per_atom": 0, "magnetic_order": "none"}, "notes_on_the_results": {"notes": ["Two bands meet at the valence top, to within 5 meV."]}, "run_times": {"this_property": ["r²SCAN+rVV10 single point with band energies, 5 runs (22 atoms, 3×3×3 k-mesh): from 9 s (bands at 16 k-points) to 63 s (bands at 320 k-points) on 16 vCPUs (Intel Xeon), summing to 3.1 min.", "r²SCAN+rVV10 single point with band energies (22 atoms, 3×3×3 k-mesh, bands at 1 k-point): 15 s on 4 vCPUs (Intel Xeon).", "BoltzTraP2, band interpolation and Boltzmann transport (22 atoms, 16 bands, 197 irreducible k-points): 4 s on 4 vCPUs (Intel Xeon).", "Together these used 50 vCPU-minutes."]}}